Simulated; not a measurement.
{"formula": "MgS", "space_group": "F-43m", "property": "relaxed structure and ground state", "method": {"name": "PBEsol", "program": "VASP 6.6.1", "in_general": "The crystal is relaxed with density functional theory in VASP, a plane-wave PAW code, using PBEsol, a GGA functional, with spin. DFT starts from a learned potential's guess (PET-MAD or PET-OMat) where that lies near the starting structure, and from the starting structure too where the guess goes far. A few collinear magnetic orders are tried wherever a moment survives, and the relaxation keeps the starting symmetry unless such an order lowers it. All this is at 0 K, for perfectly ordered crystals, without zero-point energy, spin–orbit coupling, a Hubbard U or long-range dispersion forces. VASP gives the energies, forces and stresses, and our own optimiser moves the atoms and the cell, with the stress corrected for the finite cutoff."}, "structure": {"cell": {"a": 5.654}, "sites": [["Mg", "4a", 0, 0, 0], ["S", "4c", 0.25, 0.25, 0.25]], "relaxed_in": "PBEsol", "starting_structure": "a calculated one from the Open Quantum Materials Database", "before_relaxation": {"space_group": "F-43m", "cell": {"a": 5.68}, "sites": [["Mg", "4a", 0, 0, 0], ["S", "4c", 0.25, 0.25, 0.25]]}}, "values": {"volume_Å3_per_atom": 22.59, "density_g_per_cm3": 2.07, "formation_energy_eV_per_atom": -1.403, "band_gap_eV": 3.31, "least_direct_gap_eV": 3.31, "magnetic_order": "none"}, "notes_on_the_results": {"notes": ["Relaxed MgS: space group F-43m, 2 atoms in the primitive cell, 22.59 Å³ per atom, 2.07 g/cm³", "Neighbours: Mg has 4 S at 2.45 Å [MgS₄ tetrahedron]. S has 4 Mg at 2.45 Å. The shortest Mg–Mg distance is 4.00 Å.", "Formation energy: −1.403 eV per atom, from hcp Mg (space group P6_3/mmc) and orthorhombic S₈ (space group Fddd).", "Magnetism: no moments survive from a start with parallel spins.", "Band gap (PBEsol): 3.31 eV, direct, at Γ."]}, "run_times": {"this_calculation": ["VASP, PBEsol single point, 2 runs (2 atoms): 5 s (432 k-points) and 9 s (5×5×5 k-mesh, spin-polarised, light settings) on 16 vCPUs (AMD EPYC).", "The learned potential PET-OMat, finite-difference Hessian to precondition DFT's relaxation (2 atoms): 7 s on 4 vCPUs (Intel Xeon).", "VASP, PBEsol relaxation (2 atoms, 5×5×5 k-mesh, 3 steps): 11 s on 16 vCPUs (Intel Xeon).", "VASP, PBEsol single point with band energies (2 atoms, 6×6×6 k-mesh, bands at 77 k-points): 9 s on 16 vCPUs (AMD EPYC).", "Together these used 9.5 vCPU-minutes."]}}